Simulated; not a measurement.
{"formula": "CrTa2O6", "space_group": "P4_2/mnm", "property": "relaxed structure and formation energy", "method": {"name": "r²SCAN", "program": "dft", "known_error": "On oxides and halides in our tests, it missed measured formation enthalpies by 0.07 eV per atom and volumes by 1% on average. Its competing phases and elements may have used any of our builds. Put on one zero, their energies agreed within 0.13 meV per atom in nine of ten, but about one magnetic run in fifty ended in another state."}, "notes": ["The values with spin–orbit coupling rest on a further run, with no atom moved and the spins started along c. All the others leave it out.", "The hull is built from a list of measured and predicted phases of these elements, in the same method. Most of those were relaxed by a learned potential and then loosely by DFT, which in a few left the potential's cell as it was.", "In our tests the cohesive energies of 22 transition metals missed by 0.4 eV per atom on average, and a compound carries its elements' errors in proportion.", "A label such as O1 counts that element's sites, in the structure's order.", "Its gap is called direct or indirect in the zone of the magnetic cell, which is twice as large as the crystal's primitive cell and folds its bands.", "r²SCAN can choose the wrong magnetic order, or give one to a crystal that really has none.", "r²SCAN puts the magnetic metals Cr, Fe and Co too low in energy beside many of their compounds, so this crystal's energy above the hull may be too high."], "caution": "Some of these results are doubtful; see the notes after them.", "values": {"formation_energy_eV_per_atom": -2.846, "energy_above_hull_meV_per_atom": 16, "cohesive_energy_eV_per_atom": 6.9, "band_gap_eV": 0.26, "gap_is_direct": false, "least_direct_gap_eV": 0.46, "density_g_per_cm3": 8.44, "volume_Å3_per_atom": 11.15, "magnetic_order": "antiferromagnetic", "kind_of_order_is_decided_in_this_method": true, "net_moment_μB_per_formula_unit": 0.0, "formation_energy_with_spin_orbit_eV_per_atom": -2.843, "band_gap_with_spin_orbit_eV": 0.26, "dimensions_of_bonding": 3, "is_polar": false, "nearest_neighbours_Å": {"Cr–O": 1.97, "Ta–O": 2.0}, "neighbours": {"Cr": "6 O (2 at 1.97 and 4 at 2.01 Å) [CrO₆ octahedron, angles 83 to 97°]", "Ta": "6 O (4 at 2.00 and 2 at 2.04 Å) [TaO₆ octahedron, angles 82 to 96°]", "O1": "1 Cr at 1.97 Å and 2 Ta at 2.00 Å", "O2": "2 Ta at 2.00 and 2.04 Å and 1 Cr at 2.01 Å"}, "shortest_distances_of_other_pairs_Å": {"Ta–Ta": 2.94, "Cr–Ta": 3.05}, "lowest_mixture_of_other_formulas": [{"formula": "Ta2O5", "space_group": "C2/c", "share_of_atoms": 0.518, "formation_energy_eV_per_atom": -3.09, "structure_is_by_analogy": true}, {"formula": "CrTaO4", "space_group": "I4_1md", "share_of_atoms": 0.444, "formation_energy_eV_per_atom": -2.834, "structure_is_from": "the Materials Project"}, {"formula": "Cr", "share_of_atoms": 0.037}], "energy_above_that_mixture_meV_per_atom": 16}, "measured": ["Measured: volume 11.64 Å³/atom (diffraction)."], "structure": {"cell": {"a": 4.711, "c": 9.044}, "sites": [["Cr", "2a", 0, 0, 0], ["Ta", "4e", 0, 0, 0.3376], ["O", "4f", 0.2963, 0.2963, 0], ["O", "8j", 0.3003, 0.3003, 0.3331]], "relaxed_in": "r²SCAN", "before_relaxation": {"source": "a calculated one from the Materials Project", "space_group": "P4_2/mnm", "cell": {"a": 4.699, "c": 9.13}, "sites": [["Cr", "2a", 0, 0, 0], ["Ta", "4e", 0, 0, 0.3382], ["O", "4f", 0.2966, 0.2966, 0], ["O", "8j", 0.3019, 0.3019, 0.3327]]}}, "notes_on_the_results": {"notes": ["DFT reaches this structure both by itself and after a learned potential has taken the relaxation's first steps. No distortion of lower symmetry was looked for, except any that an order of spins or orbitals brings, so the crystal may be unstable against one.", "In r²SCAN+U the crystal comes out ferromagnetic instead.", "Through its 6 O, Cr shares edges with 2 Ta, and corners with 8 Ta. Through its 6 O, Ta shares edges with 1 Cr and 1 Ta, and corners with 4 Cr and 4 Ta (Ta–O–Ta 132°).", "The formation energy is relative to antiferromagnetic bcc Cr, bcc Ta and O₂ molecules.", "No other structure of this formula was found to lie lower.", "The relaxed crystal is itself among the listed phases, one from the Materials Project, and the Materials Project or the COD lists a sample in its space group.", "Against the structure on which the magnetic orders were first compared, the lowest one's relaxation strains the crystal by up to 1.3%.", "Without a U, the gap in r²SCAN of a compound with moments on an open d shell can be several times too narrow."]}, "run_times": {"relaxation_and_ground_state": ["The learned potential PET-OMat, first guess at the structure, which DFT may not use (18 atoms): 10 s on 4 vCPUs (AMD EPYC).", "r²SCAN single point, 5 runs (18 atoms): from 12 s (128 k-points, light settings) to 22 s (128 k-points, spin-polarised, light settings) on 4 vCPUs (AMD EPYC), summing to 78 s.", "r²SCAN single point, 13 runs (spin-polarised): from 9 s (36 atoms, 64 k-points, light settings) to 45 s (36 atoms, 224 k-points) on 16 vCPUs (AMD EPYC), summing to 4.7 min.", "r²SCAN relaxation, 6 runs (spin-polarised): from 12 s (18 atoms, 64 k-points, 8 steps) to 2.1 min (36 atoms, 108 k-points, 7 steps) on 16 vCPUs (AMD EPYC), summing to 4.9 min.", "r²SCAN single point with band energies, 3 runs (36 atoms, spin-polarised): from 21 s (32 k-points, bands at 15 k-points) to 76 s (108 k-points, bands at 63 k-points) on 16 vCPUs (AMD EPYC), summing to 2.7 min.", "r²SCAN+SOC single point with band energies (36 atoms, 32 k-points, bands at 15 k-points): 62 s on 16 vCPUs (AMD EPYC).", "Together these used 3.6 vCPU-hours."]}}